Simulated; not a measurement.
{"formula": "LiP", "space_group": "P2_1/c", "property": "Seebeck coefficient against doping and temperature", "of": {"carriers": "holes"}, "method": {"name": "Boltzmann equation at a constant relaxation time, on r²SCAN's bands with spin–orbit coupling", "program": "The DFT code and BoltzTraP2 26.3.1", "known_error": "In our only tests with gaps over 1 eV in r²SCAN, on three oxides and TiCoSb, whose gaps reach 2.2 eV, it fell short of all 14 measured coefficients, typically by a third. Our checks add no k-points between the lines that a note describes, so a value can occasionally be off by several times what they show, above all where many bands cross near an edge, as in a supercell."}, "notes": ["Each mass is that of one parabolic band with as many holes and the same conductivity or Seebeck coefficient. Those are of the holes alone, and count the undoped crystal's own among them.", "The values without an axis are for grains of all orientations side by side. In so low a symmetry the axes are the conductivity's principal ones, which are found anew at each doping and temperature.", "While one sign of carrier conducts, the coefficient depends on how the relaxation time changes with energy, and not on its length. The second set of values has scattering in proportion to the density of states, which in doped crystals missed measurements by more, nearly always falling short, and sometimes had the wrong sign.", "The highest power factor is sought among the dopings of 10¹⁷ to 10²¹ per cm³ that give the coefficient the carriers' own sign, and leave the Fermi level within 0.5 eV of the gap.", "Doping only moves the Fermi level in the static crystal's bands, which is crude at 10²¹ per cm³. Phonon drag and polarons are left out, and whether the crystal can be so doped or so heated isn't calculated.", "The remaining notes are on the crystal's structure and ground state.", "The gap in r²SCAN is typically 20 to 30% too narrow, by our tests."], "caution": "Some of these results are doubtful; see the notes after them.", "values": {"net_doping_per_cm3": [1e+18, 1e+19, 1e+20, 1e+21], "seebeck_coefficient_microvolt_per_K": {"300 K": [547, 350, 168, 54], "600 K": [647, 449, 257, 97], "900 K": [668, 502, 307, 127]}, "seebeck_coefficient_with_scattering_by_density_of_states_microvolt_per_K": {"300 K": [500, 303, 118, 25], "600 K": [584, 387, 195, 56], "900 K": [556, 441, 248, 85]}, "seebeck_coefficient_by_axis_microvolt_per_K": {"best conducting": {"300 K": [551, 354, 172, 59], "600 K": [654, 457, 265, 103], "900 K": [696, 510, 314, 133]}, "second": {"300 K": [541, 344, 160, 45], "600 K": [634, 436, 244, 85], "900 K": [643, 488, 294, 117]}, "third": {"300 K": [564, 366, 179, 50], "600 K": [656, 458, 264, 95], "900 K": [565, 508, 313, 133]}}, "conductivity_over_relaxation_time_1e18_per_ohm_m_s": {"300 K": [0.048, 0.48, 4.6, 39], "600 K": [0.043, 0.43, 4.2, 36], "900 K": [0.041, 0.39, 3.8, 34]}, "conductivity_over_relaxation_time_by_axis_1e18_per_ohm_m_s": {"best conducting": {"300 K": [0.075, 0.75, 7.4, 68], "600 K": [0.072, 0.71, 7.1, 65], "900 K": [0.069, 0.67, 6.6, 61]}, "second": {"300 K": [0.061, 0.6, 5.7, 40], "600 K": [0.051, 0.51, 4.9, 37], "900 K": [0.045, 0.43, 4.2, 34]}, "third": {"300 K": [0.0074, 0.075, 0.78, 7.1], "600 K": [0.0075, 0.075, 0.75, 6.6], "900 K": [0.0078, 0.07, 0.69, 6.1]}}, "undoped_seebeck_coefficient_microvolt_per_K": {"600 K": 47, "900 K": 81}, "undoped_seebeck_coefficient_with_scattering_by_density_of_states_microvolt_per_K": {"600 K": -548, "900 K": -291}, "undoped_seebeck_coefficient_by_axis_microvolt_per_K": {"best conducting": {"600 K": -90, "900 K": -70}, "second": {"600 K": 466, "900 K": 464}, "third": {"600 K": -508, "900 K": -432}}, "undoped_conductivity_over_relaxation_time_1e18_per_ohm_m_s": {"600 K": 0.00017, "900 K": 0.011}, "undoped_conductivity_over_relaxation_time_by_axis_1e18_per_ohm_m_s": {"best conducting": {"600 K": 0.00022, "900 K": 0.014}, "second": {"600 K": 0.00019, "900 K": 0.013}, "third": {"600 K": 8.9e-05, "900 K": 0.0055}}, "undoped_carriers_of_each_sign_per_cm3": {"600 K": 1900000000000000.0, "900 K": 1.5e+17}, "fermi_level_below_the_valence_band_top_eV": {"300 K": [-0.1, -0.04, 0.03, 0.2], "600 K": [-0.26, -0.14, -0.01, 0.18], "900 K": [-0.44, -0.27, -0.08, 0.16]}, "conductivity_mass_in_electron_masses": {"300 K": [0.59, 0.59, 0.61, 0.73], "600 K": [0.65, 0.65, 0.66, 0.78], "900 K": [0.72, 0.72, 0.73, 0.84]}, "seebeck_mass_in_electron_masses": {"300 K": [1.5, 1.5, 1.5, 1.8], "600 K": [1.6, 1.6, 1.7, 1.7], "900 K": [1.7, 1.7, 1.7, 1.6]}, "highest_power_factor_over_relaxation_time_1e10_W_per_m_K2_s": {"300 K": 14, "600 K": 38, "900 K": 58}, "doping_at_that_power_factor_per_cm3": {"300 K": 3e+20, "600 K": 5e+20, "900 K": 6e+20}, "seebeck_coefficient_at_that_power_factor_microvolt_per_K": {"300 K": 101, "600 K": 142, "900 K": 164}, "gap_of_these_bands_eV": 1.1}, "structure": {"cell": {"a": 5.602, "b": 4.948, "c": 10.236, "beta": 117.98}, "sites": [["Li", "4e", 0.2159, 0.1132, 0.329], ["Li", "4e", 0.2266, 0.6587, 0.5308], ["P", "4e", 0.3059, 0.157, 0.6127], ["P", "4e", 0.3167, 0.6057, 0.2923]], "relaxed_in": "r²SCAN", "starting_structure": "a measured one from the Crystallography Open Database"}, "ground_state": {"method": "r²SCAN", "program": "dft", "energy_above_hull_meV_per_atom": 0, "magnetic_order": "none"}, "notes_on_the_results": {"notes": ["The undoped crystal's own electrons and holes change the coefficient by 10 μV/K or more up to 10¹⁸ per cm³ at 900 K, and the second set's often at heavier doping and lower temperature too. Those values hang on the gap, and on giving electrons and holes the same relaxation time. r²SCAN usually makes a gap too narrow. HSE06 gives these bands a gap of 1.49 eV.", "The bands have a gap of 1.10 eV, against a gap of 1.10 eV without spin–orbit coupling.", "Within 0.3 eV of their top, the valence bands have maxima at a point near k = (0.44, 0.37, 0.01) (2 valleys). Here k is in the reciprocal axes of the conventional cell. Valleys with a barrier of under 15 meV between them count as one. Where two bands cross, the interpolation can make the crossing look like a valley.", "The sums count the calculated bands' states within 1.2 eV of the band edges, with BoltzTraP2's limit on the Fermi function's argument (fd._FD_XMAX) set to 60. For the second set, our script finds the mean squared velocity at each energy in bins of 0.005 meV, on up to eight randomly shifted k-meshes.", "BoltzTraP2 interpolated the bands from 1,509 k-points that symmetry leaves distinct, and misses further points near the edges by about 1 meV. The crystal's lattice planes lie up to 9.0 Å apart, so each k-point near a band edge was put on a line of 12 across the zone, at right angles to those planes. As a check, the sums were repeated with lines of half as many, and with a Fourier series that is smoother from one line to the next, each time with other random shifts. That changes the given tables of Seebeck coefficients and conductivities by 3% or less, with a coefficient's size taken as at least 86 μV/K and at most 500.", "The undoped values hang on the gap, and the coefficient above all on the assumption that electrons and holes have the same relaxation time. At 600 and 900 K the two sets disagree even in its sign, so the bands alone don't settle it. At 600 K they hold only for a perfect crystal, since a real one's defects can outnumber so few carriers. At 300 K so few carriers cross the gap that they aren't given."]}, "run_times": {"this_property": ["r²SCAN+SOC single point with band energies, 3 runs (16 atoms, 36 k-points): from 14 s (bands at 48 k-points) to 24 s (bands at 262 k-points) on 16 vCPUs (AMD EPYC), summing to 61 s.", "r²SCAN+SOC single point with band energies, 5 runs (16 atoms, 36 k-points): from 54 s (bands at 204 k-points) to 3.2 min (bands at 203 k-points) on 16 vCPUs (Intel Xeon), summing to 7.8 min.", "BoltzTraP2, band interpolation and Boltzmann transport, 3 runs (16 atoms, 10 bands): from 16 s to 23 s (both of those: 1,509 irreducible k-points) on 4 vCPUs (AMD EPYC), summing to 56 s.", "BoltzTraP2, band interpolation and search for valleys (16 atoms, 10 bands, 498 irreducible k-points): 3 s on 4 vCPUs (AMD EPYC).", "Together these used 2.4 vCPU-hours."]}}